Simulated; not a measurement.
{"material": "amorphous Si₆₁B₃₉ oxynitride with 59% N", "family": "silicate glasses and oxynitrides", "design": {"base": "Si", "second": "B", "second_percent": 39, "third": null, "third_percent": 0, "fourth": null, "fourth_percent": 0, "nitrogen": 59}, "nominal_atomic_percent": {"B": 16.29, "N": 34.35, "O": 23.87, "Si": 25.48}, "method": "One cell of this glass, which learned potentials quenched from the melt and DFT then relaxed. One cell's values scatter about the glass's. Springs kept the hot anions from pairing. So fast a quench leaves more disorder than a real glass has, and the composition may really crystallise or unmix. VASP then calculated the cells in r²SCAN+rVV10 at one k-point, without spin. A cell counts as relaxed if no force is over 0.15 eV/Å. A learned potential proposes how the ions follow a strain or a field, and directions in which it slides are pinned. That can leave one cell's modulus a fifth too high. The moduli are Voigt's averages, an upper bound. Neighbours are counted within 1.32 times the cation's usual distance to its three nearest anions, and their means are over the cations. The mean bond length averages each kind of bond's median. The formation energy is from the elements' crystals and molecules, whose runs had their own cutoff and k-meshes, with no correction. The electrons' responses are plain r²SCAN's. The spectrum is of independent electrons on a finer mesh, with the empty bands raised by HSE06's shift. Tauc's line is fitted where α is 30,000 to 200,000 per cm, and no gap is given where it ends well below the cells' lowest transitions. The index is at 633 nm, from ε∞ in a finite field, with that spectrum's dispersion.", "check_against_measurements": {"summary": "Against measurements on dense films and bulk glasses of oxides and oxynitrides, this method's mean error, and its root-mean-square error in a change, were: density 1% low and 5% (45 cases); Young's modulus 18% low and 21% (29 cases); index 1% high and 3% (34 cases); dielectric constant κ 3% low and 37% (76 cases); Tauc gap 13% low and 23% (31 cases, and 1 with no value). Over amorphous materials of all sorts, they were 1% high and 2% for 50 bond lengths, and 1% high and 13% for 53 coordination numbers. No formation energy or thermal conductivity was compared.", "properties": {"density": {"bar": "met", "least_change_taken_as_resolved": "12%"}, "Young's modulus": {"bar": "missed, with an error in a change of 21% (23% among films), against a bar of 11% and 64% for predicting no change", "least_change_taken_as_resolved": "26%"}, "refractive index": {"bar": "missed, with an error in a change of 4.1% among films, against a bar of 3.5% and 19% for predicting no change", "least_change_taken_as_resolved": "7%"}, "dielectric constant κ": {"bar": "missed, with an error in a change of 37% (45% among films), against a bar of 15% and 90% for predicting no change", "least_change_taken_as_resolved": "57%"}, "Tauc gap": {"bar": "missed, with an error in a change of 23%, against a bar of 9% and 39% for predicting no change", "least_change_taken_as_resolved": "26%"}, "mean bond length": {"bar": "missed, with an error in a change of 2.7% among films, against a bar of 2% and 22% for predicting no change", "least_change_taken_as_resolved": "4%"}, "mean coordination number": {"bar": "missed, with an error in a change of 13% (15% among films), against a bar of 10% and 69% for predicting no change", "least_change_taken_as_resolved": "17%"}}}, "caution": "Some of these results are doubtful; see the notes after them.", "atoms_in_the_cell": {"B": 16, "N": 34, "O": 23, "Si": 25}, "density_g_per_cm3": 2.487, "youngs_modulus_gpa": 142.318, "mean_coordination": 3.61, "mean_bond_length_angstrom": 1.612, "formation_energy_ev_per_atom": -1.593, "bulk_modulus_gpa": 97.357, "shear_modulus_gpa": 56.639, "failures": [], "structure_from_the_learned_potential": {"cubic_cell_side_angstrom": 10.476, "positions_angstrom": {"B": [[3.256, 4.869, 6.783], [2.623, 1.869, 0.56], [7.767, 6.034, 5.169], [5.06, 2.496, 6.765], [9.705, 0.098, 10.046], [7.62, 2.38, 1.802], [1.698, 8.038, 2.687], [0.585, 2.313, 9.381], [9.308, 4.098, 8.422], [2.762, 3.46, 8.884], [5.967, 0.042, 5.655], [2.426, 3.465, 2.371], [2.509, 2.536, 6.719], [9.063, 6.118, 9.534], [3.714, 7.322, 6.775], [7.48, 10.296, 9.478]], "N": [[2.809, 8.924, 2.98], [3.908, 8.506, 0.51], [5.948, 10.148, 9.802], [8.585, 9.873, 10.399], [9.575, 7.345, 10.107], [8.029, 5.375, 10.351], [3.794, 7.616, 5.34], [3.76, 2.309, 5.977], [2.061, 2.519, 9.702], [8.503, 7.237, 4.828], [3.789, 6.028, 7.39], [8.268, 4.611, 5.191], [10.117, 3.109, 8.892], [5.034, 10.471, 2.052], [4.207, 2.133, 0.518], [5.403, 6.762, 9.577], [3.36, 4.382, 1.781], [2.593, 3.79, 7.513], [10.06, 10.263, 6.561], [0.965, 7.865, 3.952], [5.212, 2.151, 8.118], [5.704, 4.776, 1.118], [2.295, 9.841, 5.797], [7.352, 10.08, 5.768], [1.792, 2.339, 1.765], [7.414, 2.631, 3.231], [6.167, 2.989, 5.907], [9.396, 7.627, 2.068], [1.497, 7.433, 1.411], [0.32, 0.764, 9.687], [2.134, 3.394, 3.803], [5.094, 10.258, 6.795], [7.596, 0.407, 8.214], [6.857, 7.78, 0.747]], "O": [[8.028, 3.956, 7.857], [10.439, 5.14, 1.012], [3.563, 8.332, 7.681], [8.921, 9.39, 3.786], [8.591, 2.038, 6.138], [1.391, 1.835, 6.568], [2.616, 6.431, 9.743], [10.047, 3.064, 3.512], [8.443, 4.995, 2.602], [2.57, 0.317, 0.558], [1.561, 8.835, 9.627], [3.89, 4.333, 9.478], [3.466, 4.863, 5.437], [6.382, 6.225, 5.471], [5.609, 0.822, 4.547], [9.654, 5.485, 8.526], [6.825, 1.7, 0.945], [4.892, 3.48, 3.683], [0.828, 0.876, 4.186], [8.718, 2.934, 1.157], [6.162, 8.447, 4.153], [2.832, 0.22, 8.326], [4.949, 6.257, 3.296]], "Si": [[3.993, 6.002, 9.037], [3.447, 9.865, 7.055], [0.952, 2.225, 3.327], [5.414, 0.941, 0.795], [4.785, 4.871, 2.574], [6.534, 6.075, 0.248], [3.499, 3.418, 4.727], [7.763, 3.423, 6.385], [7.683, 8.825, 4.702], [5.841, 0.638, 8.15], [8.64, 3.824, 3.726], [0.88, 0.432, 5.804], [6.132, 2.339, 4.317], [9.714, 7.937, 3.737], [8.574, 0.463, 6.682], [2.479, 8.606, 4.652], [8.517, 8.232, 0.704], [2.431, 7.802, 0.049], [4.387, 3.784, 0.506], [8.909, 4.543, 1.097], [5.311, 7.145, 4.618], [10.453, 6.781, 1.032], [3.676, 9.676, 1.758], [1.845, 10.412, 9.573], [5.49, 8.406, 10.351]]}}, "structure_relaxed_by_dft": {"cubic_cell_side_angstrom": 10.471, "positions_angstrom": {"B": [[3.27, 4.872, 6.77], [2.608, 1.878, 0.553], [7.769, 6.037, 5.163], [5.063, 2.514, 6.771], [9.689, 0.085, 10.07], [7.613, 2.365, 1.808], [1.698, 8.022, 2.682], [0.574, 2.333, 9.399], [9.311, 4.102, 8.417], [2.743, 3.47, 8.88], [5.953, 0.036, 5.659], [2.429, 3.463, 2.36], [2.5, 2.544, 6.72], [9.088, 6.123, 9.512], [3.726, 7.321, 6.761], [7.479, 10.285, 9.495]], "N": [[2.794, 8.934, 2.967], [3.895, 8.505, 0.502], [5.948, 10.146, 9.816], [8.563, 9.872, 10.439], [9.567, 7.34, 10.121], [8.039, 5.365, 10.312], [3.805, 7.621, 5.328], [3.758, 2.318, 5.987], [2.046, 2.532, 9.693], [8.506, 7.245, 4.844], [3.814, 6.027, 7.373], [8.273, 4.617, 5.172], [10.059, 3.077, 8.91], [5.019, 10.47, 2.066], [4.196, 2.129, 0.512], [5.394, 6.754, 9.584], [3.366, 4.375, 1.769], [2.592, 3.801, 7.51], [10.06, 10.256, 6.558], [0.972, 7.865, 3.956], [5.234, 2.147, 8.115], [5.716, 4.764, 1.103], [2.298, 9.853, 5.785], [7.345, 10.081, 5.769], [1.779, 2.337, 1.752], [7.41, 2.628, 3.234], [6.164, 3.016, 5.905], [9.415, 7.624, 2.087], [1.517, 7.388, 1.421], [0.308, 0.758, 9.717], [2.143, 3.37, 3.792], [5.092, 10.244, 6.807], [7.607, 0.386, 8.225], [6.86, 7.763, 0.748]], "O": [[8.03, 4.003, 7.831], [10.434, 5.122, 1.008], [3.538, 8.328, 7.667], [8.922, 9.394, 3.785], [8.578, 2.038, 6.15], [1.376, 1.853, 6.541], [2.603, 6.425, 9.709], [10.042, 3.069, 3.507], [8.417, 4.989, 2.569], [2.561, 0.31, 0.56], [1.536, 8.816, 9.644], [3.895, 4.333, 9.467], [3.466, 4.869, 5.417], [6.382, 6.225, 5.47], [5.602, 0.834, 4.559], [9.694, 5.483, 8.517], [6.814, 1.691, 0.951], [4.886, 3.481, 3.681], [0.819, 0.862, 4.162], [8.714, 2.916, 1.156], [6.17, 8.444, 4.139], [2.805, 0.216, 8.331], [4.965, 6.254, 3.277]], "Si": [[3.99, 5.997, 9.024], [3.435, 9.87, 7.058], [0.951, 2.223, 3.313], [5.4, 0.936, 0.797], [4.793, 4.868, 2.554], [6.552, 6.065, 0.235], [3.49, 3.412, 4.727], [7.76, 3.433, 6.374], [7.682, 8.833, 4.705], [5.846, 0.629, 8.159], [8.635, 3.831, 3.708], [0.876, 0.442, 5.79], [6.13, 2.347, 4.325], [9.717, 7.932, 3.753], [8.571, 0.459, 6.692], [2.484, 8.618, 4.642], [8.517, 8.227, 0.735], [2.427, 7.783, 0.051], [4.398, 3.778, 0.496], [8.903, 4.522, 1.067], [5.315, 7.138, 4.606], [10.455, 6.764, 1.038], [3.655, 9.692, 1.74], [1.814, 10.391, 9.572], [5.482, 8.393, 10.361]]}}, "notes_on_the_results": {"known_limit": "Over the 6 cells of amorphous Si₆₁B₃₉ oxynitride with 59% N, 11 of the 97 B atoms have only two neighbours. The learned potential's fast quench often leaves such atoms, so boron's coordination here, and the properties that depend on it, needn't be a real glass's."}, "run_times": ["melt and quench on the learned potential PET-MAD-S 1.6 (with VASP's single points, to correct its pressure), 6 runs (96 to 103 atoms): 5,355 to 15,683 s each on 4 vCPUs (AMD EPYC).", "r²SCAN+rVV10 relaxation in VASP, 6 runs (96 to 103 atoms): 168 to 594 s each on 16 vCPUs (AMD EPYC, Intel Xeon).", "r²SCAN response to a field in VASP, 4 runs (98 to 103 atoms): 678 to 1,268 s each on 16 vCPUs (AMD EPYC, Intel Xeon).", "r²SCAN+rVV10 force constants in VASP, 4 runs (98 to 103 atoms): 332 to 756 s each on 16 vCPUs (AMD EPYC).", "r²SCAN+rVV10 elastic constants in VASP, 6 runs (96 to 103 atoms): 500 to 853 s each on 16 vCPUs (AMD EPYC, Intel Xeon).", "HSE06 levels in VASP, 4 runs (98 to 103 atoms): 99 to 153 s each on 16 vCPUs (AMD EPYC, Intel Xeon).", "r²SCAN optical spectrum in VASP, 4 runs (98 to 103 atoms): 280 to 573 s each on 16 vCPUs (AMD EPYC, Intel Xeon).", "r²SCAN response to a field in VASP (again, by damped steps, as the Born charges had missed their sum rule), 3 runs (98 to 103 atoms): 863 to 2,344 s each on 16 vCPUs (AMD EPYC, Intel Xeon)."]}